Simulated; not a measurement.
{"reaction": "[TaF(OH)₅]⁻ + HF ⇌ [TaOF₂(OH)₂(H₂O)]⁻ + H₂O", "what": "Exchange of hydroxide, oxide or water for HF, to give Ta(V) with 2 × fluoride, at a net charge of −1", "ligand": {"name": "fluoride", "as_a_neutral_molecule": "HF", "SMILES_without_its_movable_protons,_and_with_its_donors_numbered": "[F-:1]"}, "about": "An equilibrium in water at 25 °C and infinite dilution, of the sort that decides what wet etches, cleans and polishes dissolve and keep in solution. A complex here has one central atom, and is given in its lowest form found, with whatever number of bound waters that has. Ions and ligands are crossed to fill series, so many of these species would really precipitate, polymerise or react further, or form too slowly to be seen, and none of that is considered.", "series": ["Exchange of hydroxide, oxide or water for HF, to give M(V) with 2 × fluoride, at a net charge of −1", "Exchange of hydroxide, oxide or water for L, with a charge of 0, to give Ta(V) with 2 × L, at a net charge of −1", "Exchange of hydroxide, oxide or water for HF, to give Ta(V) with n × fluoride, at a net charge of −1", "Exchange of hydroxide, oxide or water for HF, to give Ta(V) with 2 × fluoride, at a net charge of q"], "method": {"solvent": "There are two models of the water, both inside a continuum. The fuller one gives each solute 12 explicit outer waters, beyond any that are bound to its centre. The other has no outer waters. The continuum has no hydrogen bonds, and hydrates small or highly charged ions too weakly, so without outer waters a reaction that neutralises charge is often too favourable by many powers of ten.", "structures": "The learned potential OrbMol-v2, with a cheap continuum and corrections from DFT, searched the number of bound waters, the donors, the protons' places, the shape and the conformation. The lowest forms were then relaxed in B3LYP-D4 by PySCF, in C-PCM water with SMD's radii, with def2-SVP on H to F, def2-TZVP on heavier atoms (less the main groups' f functions), and diffuse functions on N, chalcogens and halogens. They were ranked by their free energy in ωB97M-V, the main method, less 8 kJ/mol for each bound water, which is our estimate of its gain from outer waters. The lowest was given outer waters, as were any close second and any likely form with one or two more bound waters, which may last only among outer ones. The lowest of those was then taken, by that method and the potential's vibrations, or by DFT's own where those were in doubt. It's used in every method. The model with no outer waters uses the form from which that cluster was begun, which needn't be its own lowest. Except under its clusters, a species is described below as it is with no outer waters.", "outer_waters": "The learned potential searched about 250 arrangements of the outer waters on that form, and B3LYP-D4 relaxed the whole of the likeliest cluster in which the solute keeps its protons and ligands. Its vibrations are from one-sided differences of DFT's forces, less the potential's estimate of their anharmonic error. A solute X has the chemical potential of X(H₂O)₁₂, less that of (H₂O)₁₂ at a twelfth of the liquid's concentration. One minimum so stands for the liquid's many arrangements. Bound waters may come off as it relaxes, which leaves more than 12 outer ones, and those further ones are subtracted at water's own chemical potential. The solute's conformation isn't searched again among the waters, so it may keep an inner hydrogen bond that they would really open. A free ligand, or an ion with only water's ligands, usually has the mean of two or three independent searches. Any CCSD(T) value with outer waters is ωB97M-V's, plus what CCSD(T) changes in the reaction without them, in which each proton is for this counted as H₃O⁺ less H₂O. There is none if a species has another form among the waters.", "free_energies": "All methods share the terms for nuclear motion: a rigid rotor with B3LYP-D4's unscaled harmonic vibrations, from differences of its forces, with Grimme's free-rotor entropy for modes under about 100 cm⁻¹. Small imaginary wavenumbers, which waters' nearly free turns often give, count as real. The terms include the spin's multiplicity and the symmetry number, which for a complex and its clusters is that of its donors on the nearest ideal polyhedron, halved if it's chiral and its ligand isn't. A linear complex has the whole molecule's, if that is larger. Other forms, conformers and orbital degeneracy aren't counted. Solutes are at 1 mol/L, and water is the pure liquid.", "stand_ins": "So it searched again, with a closed-shell element standing in for the centre, for the forms and outer waters of [TaF(OH)₅]⁻, and for the forms and outer waters of [TaOF₂(OH)₂(H₂O)]⁻. DFT relaxed both results with the real element, and the second was taken if it was clearly lower or a new form.", "energies": "Final energies are single points by PySCF, in the def2-TZVPD basis with density fitting, in SMD's continuum of water at 25 °C, with SMD18's radii for Br and I and at least 2 Å for each metal. Elements past Kr have def2's scalar-relativistic core potentials, and there is no other relativity, no spin–orbit coupling and no counterpoise correction. The second continuum is C-PCM, with 1.2 times the van der Waals radii (1.32 Å for H, and at least 2.4 Å for metals) and no surface tensions. The values in a vacuum are on the same structures. There most ions with two or more negative charges don't bind their last electrons, which only the basis holds in. CCSD(T) is a composite estimate of its basis limit in a vacuum, with ωB97M-V's solvation energy added: Hartree–Fock in quadruple zeta, MP2's correlation extrapolated from triple and quadruple zeta (both by PySCF), and Psi4's DLPNO-CCSD(T) less its local MP2 in triple zeta, with its normal cut-offs, but for a tight one on pairs and looser ones on triples. The bases are jun-cc-pV(n+d)Z for H, B to F and Al to Cl, cc-pwCVnZ for the d block, and aug-cc-pwCVnZ less its highest diffuse shell for the heavier p block, with core potentials from Cu on. The d block's outer cores and the heavier p block's d shells are correlated, and other cores are frozen. On 14 small reactions of ours, the local approximation was 0.014 eV (0.6% of their mean size) from canonical CCSD(T) on average, and at most 0.04 eV (3%), and bound every complex a little too weakly. ωB97M-V was repeated in def2-QZVPPD, as a check of the basis. Psi4 repeated ωB97M-V as a second code, with PCMSolver's IEF-PCM on the same spheres, in the median of five tilings. It began from PySCF's orbitals in a small basis, and took from PySCF SMD's surface tensions and any core potentials' integrals. The local approximation can err more for a metal's oxo ions than for other species. On seven such reactions it was within 0.04 eV of canonical CCSD(T) for four, and off by 1.0, 2.2 and 2.3 powers of ten for the rest, the last being for HMnO₄'s pKa with no outer waters, which it puts at −2.0 against the canonical −4.3 (about 50% off).", "water": "With outer waters, a water molecule's chemical potential is the step from (H₂O)₁₂ to (H₂O)₁₃, by the means of about 16 searches of each. Without them, it's that of one molecule in the continuum, at 55.34 mol/L.", "properties": "Charges, spins and Wiberg's bond orders are of ωB97M-V's orbitals in SMD, in intrinsic atomic orbitals that are built on the free atoms' Hartree–Fock orbitals. The frontier levels are that calculation's too, where the lowest empty one is often a diffuse state, and the dipole is about the centre of mass.", "tests": "Of 464 species that were searched again with twice the starts, 13 came out over 14 kJ/mol lower with outer waters, which is 2.5 powers of ten in a constant, and 13 as much higher. The largest fall was 25 kJ/mol. Of 925 searches of outer waters on ions that had several, 1 ended over 25 kJ/mol above their middle one, or the lower of two. Such a stray is left out, but wouldn't be noticed in a complex with a ligand, which nearly always has only one. In 189 reactions with no outer waters, ωB97M-V/def2-QZVPPD was 2.9 kJ/mol from the main method on average (4.2% of their free energies' mean size). In 189 reactions with no outer waters, ωB97M-V by Psi4 was 0.9 kJ/mol from the main method on average (1.3% of their free energies' mean size).", "runs": "The runs below include those on rival forms, whose warnings needn't apply to the forms that are used."}, "results": [{"model": "with 12 outer waters", "equation": "[TaF(OH)₅]⁻ + HF ⇌ [TaOF₂(OH)₂(H₂O)]⁻ + H₂O", "known_error": "We found too few measured constants of this sort to check it. As a rough guide, this is the check of our binding constants. Against 553 binding constants that were measured, or follow from measured constants, ωB97M-V's values with 12 outer waters were 2.5 powers of ten off on average (50% of their mean size), with a mean error of +1.8.", "scatter": "Independent searches of one solute's outer waters scatter by about 6 kJ/mol, which here is a standard deviation of about 1.5 in the value.", "log₁₀ K of exchange": {"ωB97M-V": 9.0, "PBE0-D3(BJ)": 9.1, "r²SCAN-D4": 7.6}}, {"model": "with no outer waters", "equation": "[TaF(OH)₅]⁻ + HF ⇌ [TaOF₂(OH)₂(H₂O)]⁻ + H₂O", "known_error": "We found too few measured constants of this sort to check it. As a rough guide, this is the check of our binding constants. Against 553 binding constants that were measured, or follow from measured constants, ωB97M-V's values with no outer waters were 9.3 powers of ten off on average (185% of their mean size), with a mean error of +9.3.", "log₁₀ K of exchange": {"ωB97M-V": 10.5, "PBE0-D3(BJ)": 10.6, "r²SCAN-D4": 10.7, "LC-ωPBE-D3(BJ)": 10.5}, "in_another_continuum": {"ωB97M-V in C-PCM": 9.1}, "repeats": {"ωB97M-V": 10.5, "ωB97M-V/def2-QZVPPD": 10.72, "ωB97M-V by Psi4": 10.47}}], "free_energy's_parts_kJ_per_mol": {"ωB97M-V energy in a vacuum": -19.4, "ωB97M-V SMD solvation": -47.6, "B3LYP-D4 nuclear motion, with spin and symmetry": 7.1, "total with no outer waters": -60.0, "ωB97M-V change to the model with outer waters": 8.5, "total with 12 outer waters": -51.5}, "species": [{"species": "[TaF(OH)₅]⁻", "spin": "singlet", "coordination_number": 6, "shape": "octahedral", "opposite_each_other": ["F and OH", "OH and OH", "OH and OH"], "bonds_to_the_centre": [{"donor": "F", "B3LYP-D4_lengths_Å": [1.981], "ωB97M-V_bond_orders": [0.6]}, {"donor": "OH", "B3LYP-D4_lengths_Å": [1.974, 1.979, 1.989, 2.004, 2.024], "ωB97M-V_bond_orders": [0.8, 0.8, 0.77, 0.74, 0.7]}], "ωB97M-V_charges_e": {"Ta": 2.02, "F": -0.6, "OH, on average": -0.48}, "most_positive_proton": {"on": "O", "ωB97M-V_charge_e": 0.401, "B3LYP-D4_bond_length_Å": 0.968}, "ωB97M-V_levels_eV": {"highest filled": -10.463, "lowest empty": 0.852}, "ωB97M-V_dipole_D": 6.6, "ωB97M-V_SMD_solvation_energy_kJ_per_mol": -308.0, "CCSD_T1_diagnostic": 0.0179, "B3LYP-D4_zero_point_energy_kJ_per_mol": 170.1, "symmetry_number": 4, "searched": {"relaxations by the learned potential": 528, "constitutions ranked by DFT": 23, "forms that DFT began to relax": 14}, "other_forms": [{"form": "[TaOF(OH)₃(H₂O)]⁻", "spin": "singlet", "shape": "octahedral", "donors": {"F": 1, "O": 1, "OH": 3, "H₂O": 1}, "free_energy_above_it_with_no_outer_waters_kJ_per_mol": {"ωB97M-V": 2.7, "PBE0-D3(BJ)": 0.8, "r²SCAN-D4": 3.2, "LC-ωPBE-D3(BJ)": 4.9}}, {"form": "[TaOF(OH)₃]⁻", "spin": "singlet", "shape": "trigonal bipyramidal", "donors": {"F": 1, "OH": 3, "O": 1}, "free_energy_above_it_with_no_outer_waters_kJ_per_mol": {"ωB97M-V": 6.4, "PBE0-D3(BJ)": -1.6, "r²SCAN-D4": 7.0, "LC-ωPBE-D3(BJ)": 4.9}}], "forms_compared_with_outer_waters": {"about": "Each is from its own search, and as DFT left it. Their free energies are by ωB97M-V and the learned potential's vibrations, and are unsure by about 10 kJ/mol. ", "forms": [{"form": "[TaF(OH)₅]⁻", "spin": "singlet", "shape": "octahedral", "donors": {"F": 1, "OH": 5}, "free_energy_kJ_per_mol": 0}, {"form": "[TaOF(OH)₃(H₂O)]⁻", "spin": "singlet", "shape": "octahedral", "donors": {"F": 1, "O": 1, "OH": 3, "H₂O": 1}, "free_energy_kJ_per_mol": 0}, {"form": "[TaF(OH)₅(H₂O)]⁻", "spin": "singlet", "shape": "pentagonal bipyramidal", "donors": {"F": 1, "OH": 5, "H₂O": 1}, "free_energy_kJ_per_mol": 27}]}, "its_clusters_with_outer_waters": [{"hydrogen_bonds_given_to_the_outer_waters": 5, "hydrogen_bonds_taken_from_them": 7, "ωB97M-V_charge_on_them_e": -0.22, "B3LYP-D4_bonds_to_the_centre_Å": {"F": [1.977], "OH": [1.917, 1.997, 2.007, 2.021, 2.044]}, "ωB97M-V_chemical_potential_less_that_with_no_outer_waters_kJ_per_mol": -1.9}]}, {"species": "HF", "spin": "singlet", "most_positive_proton": {"on": "F", "ωB97M-V_charge_e": 0.511, "B3LYP-D4_bond_length_Å": 0.936}, "ωB97M-V_most_negative_donor's_charge_e": -0.51, "ωB97M-V_levels_eV": {"highest filled": -14.327, "lowest empty": 2.126}, "ωB97M-V_dipole_D": 2.17, "ωB97M-V_SMD_solvation_energy_kJ_per_mol": -17.9, "CCSD_T1_diagnostic": 0.01, "B3LYP-D4_zero_point_energy_kJ_per_mol": 23.4, "symmetry_number": 1, "searched": {"relaxations by the learned potential": 88, "constitutions ranked by DFT": 1, "forms that DFT began to relax": 1}, "its_clusters_with_outer_waters": [{"hydrogen_bonds_given_to_the_outer_waters": 1, "hydrogen_bonds_taken_from_them": 2, "ωB97M-V_charge_on_them_e": 0.17, "ωB97M-V_chemical_potential_less_that_with_no_outer_waters_kJ_per_mol": -12.1}, {"hydrogen_bonds_given_to_the_outer_waters": 1, "hydrogen_bonds_taken_from_them": 1, "ωB97M-V_charge_on_them_e": 0.16, "ωB97M-V_chemical_potential_less_that_with_no_outer_waters_kJ_per_mol": -9.1}, {"hydrogen_bonds_given_to_the_outer_waters": 1, "hydrogen_bonds_taken_from_them": 2, "ωB97M-V_charge_on_them_e": 0.17, "ωB97M-V_chemical_potential_less_that_with_no_outer_waters_kJ_per_mol": -8.6}]}, {"species": "[TaOF₂(OH)₂(H₂O)]⁻", "spin": "singlet", "coordination_number": 6, "shape": "distorted octahedral", "opposite_each_other": ["F and OH", "F and OH", "H₂O and O"], "bonds_to_the_centre": [{"donor": "F", "B3LYP-D4_lengths_Å": [1.994, 1.996], "ωB97M-V_bond_orders": [0.56, 0.57]}, {"donor": "O", "B3LYP-D4_lengths_Å": [1.772], "ωB97M-V_bond_orders": [1.67]}, {"donor": "OH", "B3LYP-D4_lengths_Å": [1.99, 1.99], "ωB97M-V_bond_orders": [0.74, 0.76]}, {"donor": "H₂O", "B3LYP-D4_lengths_Å": [2.44], "ωB97M-V_bond_orders": [0.19]}], "ωB97M-V_charges_e": {"Ta": 1.96, "F, on average": -0.62, "OH, on average": -0.5, "H₂O": 0.12, "O": -0.84}, "most_positive_proton": {"on": "O", "ωB97M-V_charge_e": 0.431, "B3LYP-D4_bond_length_Å": 0.971}, "ωB97M-V_levels_eV": {"highest filled": -10.579, "lowest empty": 0.824}, "ωB97M-V_dipole_D": 9.79, "ωB97M-V_SMD_solvation_energy_kJ_per_mol": -342.7, "CCSD_T1_diagnostic": 0.0185, "B3LYP-D4_zero_point_energy_kJ_per_mol": 145.2, "symmetry_number": 1, "searched": {"relaxations by the learned potential": 528, "constitutions ranked by DFT": 24, "forms that DFT began to relax": 13}, "other_forms": [{"form": "[TaF₂(OH)₄]⁻", "spin": "singlet", "shape": "octahedral", "donors": {"F": 2, "OH": 4}, "free_energy_above_it_with_no_outer_waters_kJ_per_mol": {"ωB97M-V": 0.2, "PBE0-D3(BJ)": 1.8, "r²SCAN-D4": -0.4, "LC-ωPBE-D3(BJ)": -2.5}}, {"form": "[TaOF₂(OH)₂]⁻", "spin": "singlet", "shape": "square pyramidal", "donors": {"F": 2, "OH": 2, "O": 1}, "free_energy_above_it_with_no_outer_waters_kJ_per_mol": {"ωB97M-V": 8.5, "PBE0-D3(BJ)": 2.2, "r²SCAN-D4": 7.9, "LC-ωPBE-D3(BJ)": 4.4}}], "B3LYP-D4_harmonic_wavenumbers_cm⁻¹": "20i 104 115 132 141 178 191 205 236 245 265 271 310 350 468 489 502 520 581 611 668 881 1571 3754 3816 3820 3829", "B3LYP-D4_atoms_Å": "Ta 0.000 0.000 0.000; F -1.679 -0.966 -0.473; F -0.299 0.845 -1.784; O 0.436 -1.501 1.231; O 0.908 -1.690 -1.509; O -0.660 1.214 1.109; O 1.862 0.700 -0.051; H 2.515 0.253 -0.609; H 1.582 -2.271 -1.121; H 1.295 -1.365 -2.338; H 0.302 -1.360 2.179", "forms_compared_with_outer_waters": {"about": "Each is from its own search, and as DFT left it. Their free energies are by ωB97M-V and B3LYP-D4's vibrations, since the learned potential's were in doubt here.", "forms": [{"form": "[TaOF₂(OH)₂(H₂O)]⁻", "spin": "singlet", "shape": "octahedral", "donors": {"F": 2, "OH": 2, "H₂O": 1, "O": 1}, "free_energy_kJ_per_mol": 0}, {"form": "[TaF₂(OH)₄]⁻", "spin": "singlet", "shape": "octahedral", "donors": {"F": 2, "OH": 4}, "free_energy_kJ_per_mol": 14}]}, "its_clusters_with_outer_waters": [{"hydrogen_bonds_given_to_the_outer_waters": 4, "hydrogen_bonds_taken_from_them": 6, "ωB97M-V_charge_on_them_e": -0.13, "B3LYP-D4_bonds_to_the_centre_Å": {"F": [1.985, 2.004], "O": [1.792], "OH": [1.976, 2.003], "H₂O": [2.321]}, "ωB97M-V_chemical_potential_less_that_with_no_outer_waters_kJ_per_mol": -12.4}], "the_first_cluster's_B3LYP-D4_atoms_Å": "Ta 0.000 0.000 0.000; F -1.875 -0.504 -0.499; F -0.021 0.890 -1.775; O -0.066 -1.411 1.420; O 0.366 -1.898 -1.285; O -0.361 1.427 1.022; O 1.971 0.129 0.049; H 2.519 -0.594 -0.317; H 1.304 -2.198 -1.318; H -0.036 -2.010 -2.190; H -0.026 -1.156 2.370; O -0.794 -2.304 -3.658; H -1.558 -2.891 -3.415; H -1.195 -1.500 -4.022; O -2.837 1.684 2.251; H -2.612 1.793 3.187; H -1.964 1.598 1.802; O 2.989 0.786 2.535; H 2.660 0.569 1.629; H 2.187 1.119 2.999; O -1.841 -3.056 4.337; H -1.766 -3.381 3.406; H -1.615 -3.818 4.891; O 2.133 -3.128 1.651; H 2.659 -2.665 2.346; H 1.334 -2.563 1.543; O 0.525 1.577 3.628; H 0.171 1.604 2.708; H 0.279 0.680 3.938; O -1.526 -3.649 1.652; H -0.947 -2.851 1.498; H -0.960 -4.414 1.470; O -2.828 -3.923 -2.840; H -2.515 -4.834 -2.740; H -2.986 -3.598 -1.913; O 3.588 -1.680 3.503; H 3.371 -0.755 3.210; H 3.292 -1.733 4.424; O 2.997 -2.376 -0.782; H 2.822 -2.766 0.117; H 3.704 -2.900 -1.187; O 0.091 -1.132 4.191; H 0.942 -1.562 4.367; H -0.597 -1.829 4.345; O -3.252 -2.855 -0.380; H -2.714 -3.277 0.328; H -2.835 -1.972 -0.470"}], "run_times": ["a search by a learned potential (OrbMol-v2, with a cheap continuum), with single points by B3LYP-D4 in C-PCM water in PySCF, 4 runs (2 to 15 atoms): 18 to 118 s each on 8 vCPUs (AMD EPYC, Intel Xeon).", "relaxation of the likeliest forms by B3LYP-D4 in C-PCM water, in PySCF, 6 runs (11 to 15 atoms): 54 to 266 s each on 8 vCPUs (AMD EPYC, Intel Xeon).", "a search by a learned potential (OrbMol-v2, with a cheap continuum), with single points and forces by B3LYP-D4 in C-PCM water in PySCF, 2 runs (14 to 15 atoms): 134 to 150 s each on 8 vCPUs (AMD EPYC).", "a search by a learned potential (OrbMol-v2, with a cheap continuum and a closed-shell stand-in for the centre), with single points and forces by B3LYP-D4 in C-PCM water in PySCF, 4 runs (11 to 15 atoms): 80 to 153 s each on 8 vCPUs (AMD EPYC).", "relaxation of the likeliest forms by B3LYP-D4 in C-PCM water, in PySCF, 2 runs (2 to 3 atoms): 16 to 17 s each on 4 vCPUs (AMD EPYC).", "vibrations by B3LYP-D4 in C-PCM water, in PySCF, 8 runs (2 to 12 atoms): 5 to 328 s each on 4 vCPUs (AMD EPYC, Intel Xeon).", "def2-TZVPD single points in PySCF, in four functionals in SMD water, and in ωB97M-V also in C-PCM and a vacuum, 13 runs (2 to 12 atoms): 9 to 248 s each on 4 vCPUs (AMD EPYC).", "a search for forms with more bound waters by a learned potential (OrbMol-v2, with a cheap continuum), with single points by B3LYP-D4 in C-PCM water in PySCF, 2 runs (14 to 15 atoms): 26 to 30 s each on 8 vCPUs (AMD EPYC, Intel Xeon).", "a search of outer waters by a learned potential (OrbMol-v2, with a cheap continuum), 8 runs (38 to 51 atoms): 374 to 1,000 s each on 32 vCPUs (AMD EPYC, Intel Xeon).", "relaxation with outer waters by B3LYP-D4 in C-PCM water, in PySCF, 13 runs (38 to 51 atoms): 313 to 1,117 s each on 16 vCPUs (AMD EPYC, Intel Xeon).", "a search of outer waters by a learned potential (OrbMol-v2, with a cheap continuum), with a closed-shell stand-in for the centre, 5 runs (47 to 51 atoms): 1,054 to 2,075 s each on 32 vCPUs (AMD EPYC).", "def2-TZVPD single points in PySCF, in three functionals in SMD water, 5 runs (47 to 51 atoms): 860 to 1,336 s each on 16 vCPUs (AMD EPYC, Intel Xeon).", "vibrations with outer waters by B3LYP-D4 in C-PCM water, in PySCF, 9 runs (38 to 48 atoms): 856 to 1,607 s each on 32 vCPUs (AMD EPYC, Intel Xeon).", "def2-TZVPD single points in PySCF, in three functionals in SMD water, 3 runs (38 atoms): 551 to 857 s each on 8 vCPUs (AMD EPYC, Intel Xeon).", "ωB97M-V/def2-QZVPPD single point in SMD water, in PySCF, 4 runs (2 to 12 atoms): 7 to 209 s each on 4 vCPUs (AMD EPYC)."]}